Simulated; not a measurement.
{"formula": "Bi2Te2Se", "space_group": "R-3m", "property": "band gap", "method": {"name": "HSE06, without phonons or spin–orbit coupling, but for the values that name the coupling", "program": "dft", "known_error": "In our tests on 56 compounds of Tl, Pb or Bi, HSE06 without spin–orbit coupling missed the measured gap by 0.5 eV on average, and was usually too wide."}, "notes": ["The change that spin–orbit coupling makes to the gap is from HSE06 made self-consistent with it.", "The gap with the coupling is the one to compare with measurement.", "In our tests on 16 gaps under 4 eV, HSE06 with the coupling was 0.2 eV narrower than measured on average, and it can be 1 eV narrower in an ionic crystal.", "The remaining notes are on the crystal's structure and ground state.", "The ground state's two gaps alone don't show whether spin–orbit coupling has inverted the bands."], "caution": "Some of these results are doubtful; see the notes after them.", "values": {"band_gap_eV": 0.71, "gap_type": "direct", "valence_top_at": "Γ", "conduction_bottom_at": "Γ", "least_direct_gap_eV": 0.71, "band_gap_with_spin_orbit_eV": 0.25, "least_direct_gap_with_spin_orbit_eV": 0.25}, "measured": ["Measured: band gap 0.3 eV (n-type).", "Measured: band gap 0.3 eV (kawazulite, rhombohedral tetradymite-type, single crystal, 295 K, infrared reflectance with Kramers-Kronig analysis).", "Measured: band gap 0.3 eV."], "structure": {"cell": {"a": 4.302, "c": 30.935}, "sites": [["Bi", "6c", 0, 0, 0.3931], ["Te", "6c", 0, 0, 0.2168], ["Se", "3a", 0, 0, 0]], "relaxed_in": "r²SCAN+rVV10", "starting_structure": "a calculated one from the Materials Project"}, "ground_state": {"method": "r²SCAN+rVV10", "program": "dft", "energy_above_hull_meV_per_atom": 0, "band_gap_eV": 0.54, "band_gap_with_spin_orbit_eV": 0.23, "magnetic_order": "none"}, "notes_on_the_results": {"notes": ["In so narrow a gap the coupling may have inverted the bands, which this calculation doesn't check."]}, "run_times": {"this_property": ["HSE06 single point with band energies (5 atoms, 100 k-points, bands at 3 k-points): 54 s on 16 vCPUs (Intel Xeon).", "HSE06+SOC single point with band energies, 4 runs (5 atoms, 100 k-points): from 3.2 min (bands at 4 k-points) to 6.0 min (bands at 6 k-points) on 16 vCPUs, summing to 16 min.", "Together these used 4.5 vCPU-hours."]}}